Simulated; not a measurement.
{"material": "amorphous Sc₀.₈Zr₀.₂O₁.₆ on monolayer WSe₂", "family": "amorphous insulators on monolayer channels", "design": {"channel": "WSe2", "host": "Sc", "guest": "Zr", "share": 0.2, "nitrogen": 0}, "what": "one periodic stack of amorphous Sc₀.₈Zr₀.₂O₁.₆ and monolayer WSe₂, with two interfaces", "formula": "Sc40W12Zr10H8O84Se24", "method": "A stack is periodic, with one perfect trigonal prismatic sheet of 12 formula units between the two faces of a film of the insulator. The film was melted and quenched alone by the learned potential PET-MAD, with every mass set to 25 u, and four hydrogens on each face, which extra anions balance (two H₂O in an oxide). Restraints kept it within 21 Å, the anions apart, and each hydrogen on an anion near its face. That potential, with D3's dispersion, laid the sheet on the film and set the stack's height. Then r²SCAN+rVV10 relaxed its atoms for up to about eight steps at Γ, and r²SCAN at one other k-point lined up the sheet and the film's middle by the potentials at their atoms. The insulator's edges are medians over 6 cells of the glass alone, which PET-MAD quenched and r²SCAN relaxed. They are from PBE0 with 1/ε∞ of exact exchange, in one snapshot of PET-MAD's zero-point and 300 K vibrations. The sheet is cut from the 2H crystal, as r²SCAN+rVV10 relaxes that. Its edges are the free sheet's in HSE06, each moved as spin–orbit coupling moves r²SCAN's. The code is our DFT code, but for the crystal, the spin–orbit shifts and the glass's ε∞, which are VASP's.", "check_against_measurements": {"summary": "This method failed its check, against 20 barriers for holes by photoemission on MoS₂ and WS₂ of one or more layers. A change of insulator was 1.31 eV off (root mean square), where 0.5 was allowed and predicting no change gives 1.28. The values were 1.0 eV off, and the worst, one each of TiO₂ and ZnO, 2.5 eV. Three changes of channel on silica were 0.95 eV off, against 0.57. Six conduction edges by internal photoemission were from 0.4 eV too low to 1.4 eV too high. These figures are from before hydrogen was tethered to the anions in the melt. The channel's gap, which the barrier for electrons subtracts, is unchecked, as are the density, the permittivity and the bonds.", "properties": {}}, "caveats": ["The barriers rest on the dipoles of the film's faces, which the potential and the assumed amount of hydrogen set, and the standard errors leave that out. The potential feels no long-range field, and nothing keeps a film unpolarised. So a stack's barriers are for the film's middle, between faces whose own can differ by 2 eV. An insulator that is grown on a sheet may meet it quite differently, and its screening of the sheet's gap isn't included.", "A stack has a gap if r²SCAN gives it over 0.3 eV at its one k-point. The others are averaged in, and the mean is unsound if they are the majority.", "By our own rule, a cell is partly crystallised if its cations' strongest Bragg peak is over half a perfect crystal's. Glassy ones have 0.15 to 0.4 of it, and some lie between.", "The hybrid's gaps of these glasses can miss those of real films by about 2 eV either way. Silica's is 9.9 eV against a measured 8.9 (Afanas'ev and Stesmans, 2000).", "The quick quench leaves defects in some films, such as molecules of water, or silicon with under four anions."], "this_stack": {"electron_barrier_ev": 1.902, "hole_barrier_ev": 2.083, "r2scan_gap_at_one_k_point_ev": 2.184}, "mean_of_all_stacks": {"electron_barrier_ev": 1.737, "hole_barrier_ev": 2.249, "percent_with_a_gap": 100.0}, "partly_crystallised": false, "strongest_bragg_peak_of_the_cations": 0.266, "closest_pair_across_without_hydrogen": {"atoms": "Se–O", "angstrom": 2.85}, "hydrogens_on_no_anion": 0, "quench_ps": 13.8, "structure_from_learned_potential": {"lattice_angstrom": [[11.424, 0.0, 0.0], [-5.712, 9.894, 0.0], [0.0, 0.0, 24.188]], "sites_fractional": [["W", 0.1831, 0.6818, 0.0629], ["Se", 0.8518, 0.3499, 0.996], ["Se", 0.8504, 0.3475, 0.1329], ["W", 0.3483, 0.0149, 0.0627], ["Se", 0.0151, 0.6806, 0.995], ["Se", 0.018, 0.6818, 0.1328], ["W", 0.183, 0.1821, 0.0633], ["Se", 0.8502, 0.8481, 0.9957], ["Se", 0.8495, 0.8479, 0.1319], ["W", 0.3517, 0.5156, 0.0624], ["Se", 0.0166, 0.1821, 0.9946], ["Se", 0.0163, 0.1814, 0.1325], ["W", 0.5173, 0.8484, 0.0617], ["Se", 0.1834, 0.5145, 0.9943], ["Se", 0.1867, 0.5171, 0.131], ["W", 0.5157, 0.3486, 0.0641], ["Se", 0.1817, 0.0145, 0.9944], ["Se", 0.1827, 0.0153, 0.1317], ["W", 0.6823, 0.6802, 0.0637], ["Se", 0.3504, 0.3476, 0.9942], ["Se", 0.3489, 0.3494, 0.1325], ["W", 0.8503, 0.0159, 0.0632], ["Se", 0.5181, 0.6812, 0.9936], ["Se", 0.5163, 0.683, 0.1315], ["W", 0.6831, 0.1825, 0.0634], ["Se", 0.3494, 0.8484, 0.9936], ["Se", 0.3511, 0.8485, 0.1301], ["W", 0.8497, 0.5148, 0.0646], ["Se", 0.5157, 0.1822, 0.995], ["Se", 0.5148, 0.1801, 0.1318], ["W", 0.017, 0.8477, 0.0638], ["Se", 0.6831, 0.5131, 0.9956], ["Se", 0.6829, 0.5148, 0.1332], ["W", 0.0179, 0.3484, 0.064], ["Se", 0.6846, 0.017, 0.994], ["Se", 0.6822, 0.0153, 0.1304], ["O", 0.2098, 0.8663, 0.2282], ["Sc", 0.5366, 0.3207, 0.4421], ["O", 0.4611, 0.1841, 0.3789], ["O", 0.8651, 0.3849, 0.7734], ["Zr", 0.4266, 0.8764, 0.6097], ["Sc", 0.9859, 0.4072, 0.6026], ["Sc", 0.5098, 0.5522, 0.3458], ["O", 0.8984, 0.9357, 0.6238], ["O", 0.5073, 0.9014, 0.2486], ["Sc", 0.137, 0.8757, 0.2998], ["O", 0.0698, 0.4349, 0.2371], ["Sc", 0.7702, 0.9628, 0.7701], ["Sc", 0.2527, 0.4941, 0.2642], ["O", 0.2941, 0.0049, 0.7767], ["O", 0.6443, 0.7573, 0.7796], ["O", 0.0518, 0.6921, 0.3396], ["O", 0.9914, 0.2015, 0.6421], ["Sc", 0.8562, 0.6466, 0.3468], ["O", 0.4674, 0.0106, 0.679], ["Sc", 0.6445, 0.212, 0.6572], ["Sc", 0.8952, 0.867, 0.5466], ["O", 0.0137, 0.4678, 0.6806], ["O", 0.9397, 0.9356, 0.7428], ["O", 0.5636, 0.1801, 0.7618], ["O", 0.71, 0.4472, 0.392], ["O", 0.6934, 0.7931, 0.5152], ["Sc", 0.7625, 0.0665, 0.4023], ["O", 0.1372, 0.4034, 0.5686], ["O", 0.776, 0.1656, 0.6937], ["O", 0.1263, 0.9369, 0.6827], ["O", 0.8042, 0.6561, 0.5423], ["O", 0.7227, 0.2122, 0.3596], ["Zr", 0.5895, 0.6066, 0.5569], ["O", 0.0307, 0.0294, 0.5044], ["O", 0.2245, 0.3378, 0.3086], ["O", 0.8147, 0.4913, 0.2918], ["Sc", 0.2989, 0.217, 0.3479], ["O", 0.1162, 0.2256, 0.7327], ["Sc", 0.4266, 0.7862, 0.3255], ["O", 0.8701, 0.1247, 0.5518], ["O", 0.3543, 0.9238, 0.3216], ["Zr", 0.8398, 0.375, 0.4166], ["O", 0.4125, 0.4508, 0.6059], ["O", 0.5837, 0.3956, 0.8272], ["O", 0.7832, 0.3125, 0.5907], ["O", 0.5077, 0.3922, 0.2971], ["Sc", 0.4722, 0.7926, 0.4729], ["Sc", 0.3499, 0.4655, 0.4596], ["O", 0.4956, 0.7432, 0.6214], ["O", 0.6102, 0.4434, 0.5857], ["O", 0.7715, 0.963, 0.2445], ["Sc", 0.9922, 0.6943, 0.4927], ["O", 0.3063, 0.2959, 0.8247], ["O", 0.511, 0.6629, 0.4192], ["Sc", 0.7006, 0.0817, 0.2878], ["Sc", 0.2062, 0.614, 0.7184], ["Zr", 0.7228, 0.1594, 0.5187], ["O", 0.8896, 0.1224, 0.3317], ["Sc", 0.0926, 0.8732, 0.7584], ["Sc", 0.4071, 0.2924, 0.5561], ["O", 0.3505, 0.7858, 0.4098], ["O", 0.2039, 0.1561, 0.6082], ["Sc", 0.3268, 0.0764, 0.6676], ["Sc", 0.0996, 0.758, 0.6227], ["O", 0.1293, 0.1706, 0.3974], ["O", 0.6465, 0.639, 0.6539], ["Sc", 0.897, 0.5377, 0.7248], ["O", 0.9961, 0.5776, 0.5696], ["Sc", 0.2652, 0.9674, 0.5257], ["O", 0.2848, 0.9395, 0.6071], ["O", 0.5082, 0.5149, 0.7436], ["O", 0.0942, 0.7051, 0.7409], ["Sc", 0.9858, 0.3028, 0.7352], ["O", 0.6267, 0.0473, 0.5945], ["Sc", 0.7202, 0.7503, 0.4335], ["Sc", 0.342, 0.9777, 0.3987], ["Zr", 0.5308, 0.4196, 0.6677], ["O", 0.2571, 0.2987, 0.5103], ["Zr", 0.7293, 0.2061, 0.8048], ["O", 0.6229, 0.997, 0.4675], ["Sc", 0.4524, 0.9612, 0.7593], ["O", 0.5238, 0.4628, 0.496], ["O", 0.9897, 0.4215, 0.3564], ["O", 0.9473, 0.8457, 0.3068], ["O", 0.2003, 0.4623, 0.4162], ["Sc", 0.8166, 0.9062, 0.3204], ["Zr", 0.6678, 0.6021, 0.8049], ["O", 0.7402, 0.6775, 0.8771], ["Sc", 0.397, 0.0049, 0.2455], ["O", 0.4772, 0.2261, 0.627], ["Sc", 0.8035, 0.5176, 0.5975], ["O", 0.4509, 0.6328, 0.2891], ["O", 0.8786, 0.1586, 0.7953], ["O", 0.7034, 0.8942, 0.6915], ["O", 0.1959, 0.0033, 0.3676], ["O", 0.4025, 0.1555, 0.4998], ["O", 0.9098, 0.6699, 0.6551], ["Sc", 0.2806, 0.388, 0.7533], ["Sc", 0.0741, 0.2912, 0.3633], ["O", 0.6823, 0.2499, 0.8787], ["O", 0.4003, 0.7692, 0.7376], ["O", 0.371, 0.2584, 0.7162], ["O", 0.2424, 0.6943, 0.6326], ["Zr", 0.7939, 0.0511, 0.6325], ["O", 0.9956, 0.5509, 0.4483], ["O", 0.6313, 0.9271, 0.3442], ["O", 0.3249, 0.534, 0.6872], ["Zr", 0.0917, 0.2013, 0.5547], ["Sc", 0.048, 0.9783, 0.4238], ["Sc", 0.638, 0.3141, 0.3178], ["O", 0.8701, 0.2292, 0.4537], ["Sc", 0.4176, 0.2172, 0.7894], ["O", 0.2268, 0.6207, 0.3131], ["Sc", 0.0079, 0.5251, 0.2862], ["Sc", 0.0686, 0.0869, 0.6771], ["O", 0.4161, 0.3868, 0.3982], ["O", 0.6922, 0.3002, 0.4806], ["O", 0.1729, 0.8747, 0.4572], ["O", 0.6176, 0.9932, 0.7987], ["Sc", 0.8301, 0.7821, 0.6861], ["O", 0.8985, 0.7488, 0.4343], ["O", 0.1578, 0.4598, 0.7707], ["O", 0.7076, 0.4144, 0.6811], ["O", 0.0619, 0.8379, 0.5553], ["Sc", 0.1571, 0.6041, 0.3937], ["O", 0.8423, 0.9385, 0.4082], ["O", 0.8291, 0.6592, 0.7591], ["O", 0.4104, 0.617, 0.5238], ["O", 0.3851, 0.8684, 0.5285], ["Zr", 0.5206, 0.6983, 0.7058], ["O", 0.2928, 0.1161, 0.2699], ["O", 0.7057, 0.6954, 0.3494], ["O", 0.5968, 0.1713, 0.2608], ["Sc", 0.311, 0.556, 0.6009], ["H", 0.5415, 0.8587, 0.2243], ["H", 0.2577, 0.1405, 0.2385], ["H", 0.4993, 0.395, 0.2576], ["H", 0.8513, 0.0087, 0.2219], ["H", 0.6304, 0.3693, 0.8542], ["H", 0.3117, 0.3261, 0.8622], ["H", 0.7294, 0.2717, 0.9135], ["H", 0.7617, 0.7252, 0.9116]]}, "structure_after_r2scan": {"lattice_angstrom": [[11.424, 0.0, 0.0], [-5.712, 9.894, 0.0], [0.0, 0.0, 24.188]], "sites_fractional": [["W", 0.2086, 0.7358, 0.0607], ["Se", 0.8783, 0.4036, 0.9931], ["Se", 0.8768, 0.4025, 0.1304], ["W", 0.3768, 0.0713, 0.0604], ["Se", 0.0425, 0.7349, 0.9912], ["Se", 0.0432, 0.7354, 0.1305], ["W", 0.2083, 0.2354, 0.0608], ["Se", 0.8769, 0.9026, 0.992], ["Se", 0.8779, 0.9019, 0.1289], ["W", 0.3773, 0.5711, 0.0604], ["Se", 0.0433, 0.2368, 0.9916], ["Se", 0.0428, 0.2358, 0.1307], ["W", 0.5454, 0.9035, 0.0599], ["Se", 0.2097, 0.5693, 0.9917], ["Se", 0.2118, 0.5714, 0.1299], ["W", 0.5426, 0.4023, 0.0617], ["Se", 0.2096, 0.0697, 0.9914], ["Se", 0.2089, 0.0687, 0.1296], ["W", 0.7094, 0.7345, 0.0608], ["Se", 0.3765, 0.4025, 0.9922], ["Se", 0.3748, 0.4031, 0.1303], ["W", 0.8771, 0.0705, 0.0607], ["Se", 0.5442, 0.736, 0.991], ["Se", 0.5442, 0.7368, 0.1295], ["W", 0.7089, 0.236, 0.0608], ["Se", 0.3766, 0.9033, 0.9916], ["Se", 0.3782, 0.9036, 0.1278], ["W", 0.8767, 0.5699, 0.0612], ["Se", 0.5428, 0.2375, 0.9918], ["Se", 0.543, 0.2362, 0.1304], ["W", 0.0442, 0.9012, 0.0605], ["Se", 0.7086, 0.5663, 0.9927], ["Se", 0.7102, 0.5694, 0.1308], ["W", 0.0447, 0.4027, 0.0617], ["Se", 0.7111, 0.0708, 0.9913], ["Se", 0.7099, 0.0703, 0.1296], ["O", 0.2021, 0.8575, 0.2267], ["Sc", 0.5287, 0.3049, 0.4418], ["O", 0.4528, 0.1676, 0.3792], ["O", 0.8593, 0.3684, 0.7728], ["Zr", 0.4197, 0.863, 0.6128], ["Sc", 0.9745, 0.3869, 0.6018], ["Sc", 0.5039, 0.5369, 0.3468], ["O", 0.8888, 0.9218, 0.6244], ["O", 0.4973, 0.8838, 0.2494], ["Sc", 0.13, 0.864, 0.2997], ["O", 0.0734, 0.4332, 0.2339], ["Sc", 0.7632, 0.9437, 0.7732], ["Sc", 0.2497, 0.4822, 0.2653], ["O", 0.2828, 0.9887, 0.7775], ["O", 0.6315, 0.7394, 0.7815], ["O", 0.0464, 0.6786, 0.3388], ["O", 0.9777, 0.1852, 0.6499], ["Sc", 0.851, 0.6321, 0.3472], ["O", 0.4603, 0.0025, 0.6806], ["Sc", 0.6347, 0.1996, 0.6548], ["Sc", 0.888, 0.8511, 0.5479], ["O", 0.0052, 0.4521, 0.6795], ["O", 0.9311, 0.9181, 0.7445], ["O", 0.5522, 0.1634, 0.77], ["O", 0.7014, 0.4315, 0.3918], ["O", 0.6867, 0.7794, 0.5152], ["Sc", 0.7543, 0.051, 0.4023], ["O", 0.1315, 0.3865, 0.5721], ["O", 0.7594, 0.1513, 0.6943], ["O", 0.1156, 0.9189, 0.6834], ["O", 0.7963, 0.6414, 0.5424], ["O", 0.7149, 0.1968, 0.3589], ["Zr", 0.5816, 0.5926, 0.5578], ["O", 0.018, 0.0146, 0.5051], ["O", 0.217, 0.3231, 0.3093], ["O", 0.8098, 0.476, 0.2925], ["Sc", 0.2904, 0.202, 0.3487], ["O", 0.1148, 0.2112, 0.7349], ["Sc", 0.4196, 0.7713, 0.3265], ["O", 0.8711, 0.1312, 0.5564], ["O", 0.3432, 0.9064, 0.3215], ["Zr", 0.8316, 0.3592, 0.4158], ["O", 0.4052, 0.4367, 0.6067], ["O", 0.5749, 0.3828, 0.832], ["O", 0.7709, 0.3008, 0.5901], ["O", 0.4995, 0.3766, 0.2977], ["Sc", 0.4666, 0.7787, 0.4745], ["Sc", 0.3427, 0.4509, 0.4603], ["O", 0.4902, 0.7299, 0.6219], ["O", 0.6028, 0.4298, 0.5867], ["O", 0.7576, 0.9446, 0.2442], ["Sc", 0.9856, 0.68, 0.4924], ["O", 0.3017, 0.2884, 0.8276], ["O", 0.5036, 0.6467, 0.4198], ["Sc", 0.6925, 0.0661, 0.2882], ["Sc", 0.1984, 0.5998, 0.7183], ["Zr", 0.7168, 0.1467, 0.5187], ["O", 0.8808, 0.1064, 0.3313], ["Sc", 0.0828, 0.8554, 0.7595], ["Sc", 0.4033, 0.2798, 0.5563], ["O", 0.3452, 0.7721, 0.4106], ["O", 0.1926, 0.1389, 0.6108], ["Sc", 0.3158, 0.0627, 0.6685], ["Sc", 0.0919, 0.742, 0.6227], ["O", 0.1212, 0.1563, 0.3984], ["O", 0.6396, 0.6261, 0.6549], ["Sc", 0.8886, 0.5198, 0.7246], ["O", 0.9892, 0.562, 0.5696], ["Sc", 0.2608, 0.9497, 0.5263], ["O", 0.2773, 0.9251, 0.6084], ["O", 0.5025, 0.501, 0.7448], ["O", 0.0848, 0.6878, 0.7411], ["Sc", 0.9794, 0.2856, 0.7337], ["O", 0.6186, 0.0335, 0.5948], ["Sc", 0.7132, 0.7348, 0.4341], ["Sc", 0.3327, 0.9612, 0.3988], ["Zr", 0.5226, 0.4062, 0.6687], ["O", 0.25, 0.2829, 0.5111], ["Zr", 0.726, 0.1911, 0.8058], ["O", 0.6174, 0.982, 0.4684], ["Sc", 0.4461, 0.9497, 0.7611], ["O", 0.5159, 0.4469, 0.497], ["O", 0.983, 0.4057, 0.3559], ["O", 0.9393, 0.8308, 0.3076], ["O", 0.1932, 0.4481, 0.417], ["Sc", 0.8058, 0.8882, 0.3198], ["Zr", 0.6617, 0.5877, 0.8059], ["O", 0.7492, 0.6837, 0.8746], ["Sc", 0.3899, 0.9888, 0.2458], ["O", 0.4658, 0.2128, 0.6272], ["Sc", 0.7959, 0.5031, 0.5968], ["O", 0.4459, 0.6193, 0.2901], ["O", 0.8734, 0.1415, 0.7935], ["O", 0.6973, 0.8815, 0.6941], ["O", 0.186, 0.9874, 0.3691], ["O", 0.3947, 0.1394, 0.5005], ["O", 0.9018, 0.6541, 0.6548], ["Sc", 0.2752, 0.3762, 0.7551], ["Sc", 0.0655, 0.2758, 0.3635], ["O", 0.7006, 0.2495, 0.8809], ["O", 0.3932, 0.7587, 0.7357], ["O", 0.3676, 0.2444, 0.7183], ["O", 0.235, 0.6792, 0.6332], ["Zr", 0.7836, 0.0379, 0.6351], ["O", 0.9857, 0.5361, 0.4469], ["O", 0.6225, 0.9119, 0.345], ["O", 0.3198, 0.5207, 0.6886], ["Zr", 0.087, 0.1865, 0.5559], ["Sc", 0.0375, 0.9643, 0.4239], ["Sc", 0.6314, 0.3, 0.3169], ["O", 0.8623, 0.2142, 0.4532], ["Sc", 0.4066, 0.2013, 0.7925], ["O", 0.2204, 0.6052, 0.3148], ["Sc", 0.0046, 0.5123, 0.2864], ["Sc", 0.058, 0.0704, 0.6797], ["O", 0.4082, 0.3708, 0.399], ["O", 0.6844, 0.2847, 0.4799], ["O", 0.167, 0.8552, 0.4581], ["O", 0.6118, 0.9781, 0.7998], ["Sc", 0.8237, 0.7665, 0.6859], ["O", 0.892, 0.7355, 0.4347], ["O", 0.1495, 0.4454, 0.7704], ["O", 0.6981, 0.3985, 0.6818], ["O", 0.0554, 0.8241, 0.5554], ["Sc", 0.1504, 0.5902, 0.3947], ["O", 0.8339, 0.923, 0.4072], ["O", 0.8201, 0.6422, 0.7588], ["O", 0.4033, 0.6016, 0.5246], ["O", 0.3794, 0.8518, 0.5311], ["Zr", 0.5143, 0.685, 0.7069], ["O", 0.2873, 0.1011, 0.272], ["O", 0.6992, 0.68, 0.3502], ["O", 0.5884, 0.1552, 0.2603], ["Sc", 0.3044, 0.5426, 0.6019], ["H", 0.539, 0.8457, 0.2265], ["H", 0.2485, 0.1216, 0.2407], ["H", 0.4872, 0.3791, 0.2584], ["H", 0.8368, 0.9868, 0.221], ["H", 0.6282, 0.3563, 0.8552], ["H", 0.324, 0.3296, 0.8635], ["H", 0.7696, 0.3016, 0.9077], ["H", 0.7574, 0.7437, 0.9039]]}, "definitions": "The barrier for holes is the channel's valence edge less the insulator's, and that for electrons is the insulator's conduction edge less the channel's. By our own rule, the glass's valence edge passes over one filled level for every 20 anions, which in oxides usually puts it 0.2 to 0.7 eV under the highest, and with nitrogen can put it further. Its conduction edge passes over up to as many empty levels that are spread over fewer than ten atoms.", "run_times": ["r²SCAN and HSE06 on the channel in our DFT code, 2 runs (3 to 12 atoms): 24 to 45 s each on 16 vCPUs (AMD EPYC, Intel Xeon).", "melt, quench and vibrations of the glass with PET-MAD, 6 runs (104 atoms): 4,457 to 4,699 s each on 4 vCPUs (AMD EPYC).", "r²SCAN relaxation of the glass in our DFT code, 6 runs (104 atoms): 127 to 470 s each on 16 vCPUs (AMD EPYC, Intel Xeon).", "levels of the glass in our DFT code, once with HSE06 and twice with dielectric-dependent PBE0, 6 runs (104 atoms): 220 to 714 s each on 16 vCPUs (AMD EPYC, Intel Xeon).", "melt and quench of the film with PET-MAD, 16 runs (142 atoms): 1,875 to 2,496 s each on 4 vCPUs (AMD EPYC).", "relaxation of the sheet on the film with PET-MAD and D3, 16 runs (178 atoms): 267 to 753 s each on 4 vCPUs (AMD EPYC, Intel Xeon).", "r²SCAN+rVV10 relaxation of the stack in our DFT code, 16 runs (178 atoms): 90 to 401 s each on 16 vCPUs (AMD EPYC, Intel Xeon)."]}